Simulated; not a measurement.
{"formula": "C12H11NO3S2", "space_group": "P-1", "property": "electric field gradients and quadrupole couplings", "method": {"name": "r²SCAN+rVV10", "program": "dft", "known_error": "In our tests on 74 crystals, 83 quadrupole couplings of various elements lay typically 10% from the measured ones, and within 25% four times in five, though small ones can be far off."}, "notes": ["The gradients are for atoms at rest. Vzz is the tensor's principal value of largest size. A coupling is the size of eQVzz/h, for the isotope's tabulated quadrupole moment Q (Stone, IAEA, INDC(NDS)-0833, 2021). A site's number counts its element's sites in the structure's order.", "Our tests had no ²H, and no ¹⁴N in a molecule. Where water or a CH₃, NH₃ or NH₄ group turns, a measured coupling is an average, and can be far smaller."], "caution": "Some of these results are doubtful; see the notes after them.", "values": {"sites": {"C1": {"Vzz_1e21_V_per_m2": 3.83, "asymmetry": 0.08}, "C2": {"Vzz_1e21_V_per_m2": 2.88, "asymmetry": 0.13}, "C3": {"Vzz_1e21_V_per_m2": -3.69, "asymmetry": 0.86}, "C4": {"Vzz_1e21_V_per_m2": -2.24, "asymmetry": 0.7}, "C5": {"Vzz_1e21_V_per_m2": 4.22, "asymmetry": 0.09}, "C6": {"Vzz_1e21_V_per_m2": -2.81, "asymmetry": 0.76}, "C7": {"Vzz_1e21_V_per_m2": -1.77, "asymmetry": 0.28}, "C8": {"Vzz_1e21_V_per_m2": 1.18, "asymmetry": 0.22}, "C9": {"Vzz_1e21_V_per_m2": 3.9, "asymmetry": 0.19}, "C10": {"Vzz_1e21_V_per_m2": 3.14, "asymmetry": 0.34}, "C11": {"Vzz_1e21_V_per_m2": 2.97, "asymmetry": 0.14}, "C12": {"Vzz_1e21_V_per_m2": 2.42, "asymmetry": 0.42}, "H1": {"Vzz_1e21_V_per_m2": 2.73, "asymmetry": 0.08, "isotope": "2H", "quadrupole_coupling_size_MHz": 0.189, "highest_NQR_line_MHz": 0.145}, "H2": {"Vzz_1e21_V_per_m2": 2.76, "asymmetry": 0.08, "isotope": "2H", "quadrupole_coupling_size_MHz": 0.19, "highest_NQR_line_MHz": 0.147}, "H3": {"Vzz_1e21_V_per_m2": 2.63, "asymmetry": 0.07, "isotope": "2H", "quadrupole_coupling_size_MHz": 0.182, "highest_NQR_line_MHz": 0.139}, "H4": {"Vzz_1e21_V_per_m2": 2.69, "asymmetry": 0.09, "isotope": "2H", "quadrupole_coupling_size_MHz": 0.186, "highest_NQR_line_MHz": 0.144}, "H5": {"Vzz_1e21_V_per_m2": 2.8, "asymmetry": 0.04, "isotope": "2H", "quadrupole_coupling_size_MHz": 0.193, "highest_NQR_line_MHz": 0.147}, "H6": {"Vzz_1e21_V_per_m2": 2.81, "asymmetry": 0.04, "isotope": "2H", "quadrupole_coupling_size_MHz": 0.194, "highest_NQR_line_MHz": 0.148}, "H7": {"Vzz_1e21_V_per_m2": 2.85, "asymmetry": 0.03, "isotope": "2H", "quadrupole_coupling_size_MHz": 0.197, "highest_NQR_line_MHz": 0.149}, "H8": {"Vzz_1e21_V_per_m2": 2.75, "asymmetry": 0.05, "isotope": "2H", "quadrupole_coupling_size_MHz": 0.19, "highest_NQR_line_MHz": 0.145}, "H9": {"Vzz_1e21_V_per_m2": 2.83, "asymmetry": 0.04, "isotope": "2H", "quadrupole_coupling_size_MHz": 0.196, "highest_NQR_line_MHz": 0.149}, "H10": {"Vzz_1e21_V_per_m2": 2.77, "asymmetry": 0.04, "isotope": "2H", "quadrupole_coupling_size_MHz": 0.192, "highest_NQR_line_MHz": 0.146}, "H11": {"Vzz_1e21_V_per_m2": 2.87, "asymmetry": 0.03, "isotope": "2H", "quadrupole_coupling_size_MHz": 0.199, "highest_NQR_line_MHz": 0.15}, "O1": {"Vzz_1e21_V_per_m2": -18.2, "asymmetry": 0.27, "isotope": "17O", "quadrupole_coupling_size_MHz": 11.3, "highest_NQR_line_MHz": 3.34}, "O2": {"Vzz_1e21_V_per_m2": -17.1, "asymmetry": 0.07, "isotope": "17O", "quadrupole_coupling_size_MHz": 10.6, "highest_NQR_line_MHz": 3.17}, "O3": {"Vzz_1e21_V_per_m2": -14.9, "asymmetry": 0.27, "isotope": "17O", "quadrupole_coupling_size_MHz": 9.2, "highest_NQR_line_MHz": 2.72}, "N": {"Vzz_1e21_V_per_m2": -4.19, "asymmetry": 0.1, "Vzz_axis": "at 90° to its shortest bond (to C)", "isotope": "14N", "quadrupole_coupling_size_MHz": 2.07, "highest_NQR_line_MHz": 1.6}, "S1": {"Vzz_1e21_V_per_m2": -19.5, "asymmetry": 0.98, "isotope": "33S", "quadrupole_coupling_size_MHz": 32.6, "highest_NQR_line_MHz": 18.7}, "S2": {"Vzz_1e21_V_per_m2": -23.9, "asymmetry": 0.71, "isotope": "33S", "quadrupole_coupling_size_MHz": 40.2, "highest_NQR_line_MHz": 21.7}}}, "structure": {"cell": {"a": 6.883, "b": 9.501, "c": 9.9, "alpha": 113.36, "beta": 100.55, "gamma": 99.7}, "sites": [["C", "2i", 0.0212, 0.2772, 0.2581], ["C", "2i", 0.2036, 0.9524, 0.3639], ["C", "2i", 0.2055, 0.6759, 0.9291], ["C", "2i", 0.21, 0.245, 0.779], ["C", "2i", 0.2205, 0.1907, 0.901], ["C", "2i", 0.3499, 0.832, 0.8108], ["C", "2i", 0.3841, 0.3317, 0.769], ["C", "2i", 0.396, 0.6959, 0.0184], ["C", "2i", 0.4128, 0.6237, 0.1239], ["C", "2i", 0.4294, 0.2152, -0.0038], ["C", "2i", 0.4541, 0.6593, 0.4657], ["C", "2i", 0.4518, 0.1518, 0.0985], ["H", "2i", 0.0289, 0.3311, 0.3795], ["H", "2i", 0.0477, 0.1601, 0.2272], ["H", "2i", 0.0674, 0.6074, 0.9352], ["H", "2i", 0.1332, 0.3499, 0.2313], ["H", "2i", 0.1328, 0.0489, 0.3738], ["H", "2i", 0.2774, 0.9239, 0.2718], ["H", "2i", 0.2979, 0.5899, 0.4], ["H", "2i", 0.3144, 0.9872, 0.4733], ["H", "2i", 0.3194, 0.0831, 0.1108], ["H", "2i", 0.4951, 0.6475, 0.5716], ["H", "2i", 0.4693, 0.7844, 0.4958], ["O", "2i", 0.0673, 0.1283, 0.9232], ["O", "2i", 0.2649, 0.5301, 0.124], ["O", "2i", 0.3164, 0.8909, 0.7212], ["N", "2i", 0.1828, 0.7415, 0.8318], ["S", "2i", 0.0196, 0.7825, 0.3469], ["S", "2i", 0.3598, 0.4078, 0.6345]], "relaxed_in": "r²SCAN+rVV10", "starting_structure": "a measured one from the Crystallography Open Database"}, "ground_state": {"method": "r²SCAN+rVV10", "program": "dft", "energy_above_hull_meV_per_atom": 232, "magnetic_order": "none"}, "notes_on_the_results": {"notes": ["By Löwdin's projections, N's p orbital along the axis of Vzz holds 1.43 electrons, and the two across it 1.20 each on average. These counts move charge from anions to cations, so they compare only between sites with like neighbours, and to about 0.03 electron. In our tests such counts followed large changes of a gradient, but not always those of about 10%.", "Where the asymmetry is near 1, Vzz's sign and axis say little.", "The remaining notes are on the crystal's structure and ground state.", "Its volume ends 5% smaller than in the measured structure from which it began. The calculation leaves out thermal and zero-point expansion.", "In our tests on crystals of molecules, so narrow a gap in r²SCAN+rVV10 was typically 25 to 40% narrower than HSE06's, which may itself be too narrow."]}, "run_times": {"this_property": ["r²SCAN+rVV10 single point with electric field gradients (58 atoms, 80 k-points): 27 s on 16 vCPUs (Intel Xeon).", "r²SCAN+rVV10 single point (58 atoms, 80 k-points): 47 s on 16 vCPUs (Intel Xeon).", "Together these used 20 vCPU-minutes."]}}